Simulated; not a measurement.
{"material": "amorphous Al₀.₉Zr₀.₁O₁.₃₃N₀.₁₅ on SiGe", "family": "amorphous insulators on silicon, germanium and other cubic channels", "design": {"channel": "SiGe", "host": "Al", "guest": "Zr", "share": 0.1, "nitrogen": 0.1}, "what": "one cell of amorphous Al₀.₉Zr₀.₁O₁.₃₃N₀.₁₅", "formula": "Al45Zr5N7O67", "method": "Quenched from the melt with the learned potential PET-MAD, which also gave the vibrations, and relaxed with its cell in r²SCAN (our DFT code). The gap with vibrations is from one snapshot, so its difference from the gap at rest is noisy. A gap is at Γ. It passes over one filled level for every 20 anions, and up to as many empty ones that are spread over fewer than ten atoms. The number of empty levels that are passed over is 4 in r²SCAN, 2 in HSE06, and in dielectric-dependent PBE0 2 at rest and 1 in the snapshot. So those four gaps may not all end on the same level. With 1 empty level passed over in each, and the same filled ones, the gaps would be 4.14, 5.25, 6.64 and 6.68 eV. Our DFT code is version 0.2.0, and VASP is version 6.6.1, in our patched build r10. PET-MAD gives forces in two ways, as the gradient of its energy and by a quicker direct prediction, which needn't agree with it. This cell was quenched with the gradient, and the glasses in the method's own check against measurements with the direct forces. The optical permittivity is from r²SCAN in VASP.", "check_against_measurements": {"summary": "This method failed its check, against internal photoemission from one group on 12 channels and photoemission from seven groups on silicon. Between channels, a change in the insulator's conduction edge over the channel's valence edge was 0.68 eV off (root mean square), where 0.5 was allowed and predicting no change gives 0.70. A change of insulator was 0.69 eV off for electrons, against 0.64, and 0.87 for holes, against 0.92. Without silica, both were about twice as far off as predicting no change. Against internal photoemission, the conduction edges of insulators other than silica lay 0.5 eV too low on silicon, on average, and 0.5 eV too high on germanium. Barriers for holes were 0.7 eV too high on average, and Al₂O₃'s and HfO₂'s on silicon 0.9 to 2.3 eV too high. Nine of the alloy channels weren't compared, SiGe among them. The channel's gap, which the barrier for electrons subtracts, is unchecked, as are the density, the permittivity and the bonds.", "properties": {}}, "caveats": ["By our own rule, a cell is partly crystallised if its cations' strongest Bragg peak is over half a perfect crystal's. Glassy ones have 0.15 to 0.4 of it, and some lie between.", "The hybrid's gaps of these glasses can miss those of real films by about 2 eV either way. Silica's is 9.9 eV against a measured 8.9 (Afanas'ev and Stesmans, 2000)."], "quench_ps": 13.8, "partly_crystallised": false, "density_g_cm3": 3.468, "optical_permittivity_zz": 3.19, "gap_ev": {"r2scan": 4.429, "hse06": 5.385, "dielectric_dependent_pbe0": 6.779, "dielectric_dependent_pbe0_with_vibrations": 6.68}, "cations": {"Al": {"anions_around": 4.644, "median_bond_angstrom": 1.833}, "Zr": {"anions_around": 7.2, "median_bond_angstrom": 2.215}}, "largest_force_left_ev_angstrom": 0.021, "structure_from_learned_potential": {"lattice_angstrom": [[11.096, 0.0, 0.0], [0.0, 11.096, 0.0], [0.0, 0.0, 11.096]], "sites_fractional": [["O", 0.5528, 0.6175, 0.0805], ["O", 0.6514, 0.5642, 0.28], ["O", 0.161, 0.188, 0.3604], ["O", 0.0287, 0.3762, 0.4814], ["Al", 0.4789, 0.2275, 0.421], ["O", 0.3698, 0.1093, 0.4576], ["Al", 0.841, 0.4074, 0.9244], ["O", 0.9215, 0.7855, 0.3429], ["Al", 0.5869, 0.762, 0.0231], ["O", 0.3595, 0.6835, 0.7318], ["O", 0.5192, 0.9, 0.3852], ["O", 0.2352, 0.501, 0.5137], ["Al", 0.2212, 0.4271, 0.664], ["N", 0.1655, 0.0928, 0.8571], ["Al", 0.9557, 0.6356, 0.306], ["O", 0.2399, 0.3808, 0.2862], ["Al", 0.7231, 0.6068, 0.1258], ["Al", 0.1226, 0.4756, 0.8927], ["Al", 0.8349, 0.7448, 0.4835], ["Al", 0.3673, 0.9324, 0.3723], ["Al", 0.3623, 0.0419, 0.8423], ["Zr", 0.5338, 0.7143, 0.305], ["Al", 0.1257, 0.9625, 0.7468], ["Al", 0.2896, 0.1617, 0.2705], ["O", 0.7337, 0.7058, 0.9546], ["Al", 0.1835, 0.3604, 0.4378], ["Al", 0.9432, 0.1741, 0.0599], ["O", 0.6807, 0.7608, 0.1778], ["Al", 0.8311, 0.121, 0.2657], ["O", 0.3792, 0.1464, 0.7084], ["O", 0.7798, 0.691, 0.6336], ["Al", 0.5618, 0.4685, 0.0298], ["O", 0.9741, 0.4911, 0.9616], ["O", 0.081, 0.2532, 0.0288], ["Zr", 0.6703, 0.9704, 0.4568], ["O", 0.4622, 0.668, 0.5173], ["Al", 0.8236, 0.9621, 0.6772], ["Al", 0.6963, 0.452, 0.6688], ["O", 0.3471, 0.8001, 0.2714], ["O", 0.5068, 0.7717, 0.8833], ["O", 0.3332, 0.016, 0.2412], ["O", 0.8731, 0.5859, 0.4327], ["Al", 0.0449, 0.8365, 0.2252], ["Al", 0.5802, 0.8824, 0.791], ["N", 0.1127, 0.8499, 0.8757], ["O", 0.6077, 0.5973, 0.7287], ["O", 0.2317, 0.2876, 0.5769], ["O", 0.8313, 0.899, 0.5344], ["O", 0.3848, 0.2037, 0.9309], ["O", 0.3106, 0.9539, 0.9767], ["O", 0.8075, 0.3471, 0.5969], ["Al", 0.0659, 0.7238, 0.7766], ["Al", 0.4601, 0.5698, 0.7735], ["O", 0.5269, 0.0122, 0.8665], ["O", 0.9153, 0.1743, 0.3935], ["N", 0.7448, 0.9919, 0.2975], ["O", 0.3244, 0.9082, 0.7458], ["O", 0.6501, 0.5159, 0.5289], ["N", 0.3895, 0.5762, 0.2978], ["Zr", 0.2936, 0.7696, 0.8904], ["O", 0.6194, 0.1771, 0.4649], ["Al", 0.7354, 0.5081, 0.3993], ["Al", 0.4016, 0.4126, 0.2673], ["Al", 0.7768, 0.8855, 0.1786], ["O", 0.7412, 0.888, 0.794], ["Al", 0.0447, 0.0847, 0.3447], ["O", 0.3019, 0.8606, 0.5021], ["N", 0.0996, 0.6633, 0.2241], ["Al", 0.2697, 0.6637, 0.2137], ["O", 0.7862, 0.3738, 0.3332], ["O", 0.091, 0.8039, 0.6378], ["O", 0.8127, 0.2217, 0.1466], ["O", 0.1725, 0.4752, 0.0579], ["N", 0.7285, 0.4458, 0.0491], ["O", 0.7274, 0.076, 0.6321], ["O", 0.9919, 0.2181, 0.6943], ["Zr", 0.4389, 0.3057, 0.7821], ["O", 0.6758, 0.7516, 0.4386], ["Al", 0.2747, 0.1363, 0.5864], ["Al", 0.6203, 0.6795, 0.5798], ["Al", 0.4373, 0.2313, 0.0936], ["Al", 0.5795, 0.0105, 0.0235], ["O", 0.4442, 0.3849, 0.4322], ["O", 0.4928, 0.458, 0.8868], ["O", 0.2707, 0.2212, 0.1177], ["Al", 0.1461, 0.8904, 0.5175], ["Al", 0.1363, 0.9742, 0.9844], ["O", 0.8761, 0.5876, 0.1742], ["Al", 0.7733, 0.6524, 0.796], ["O", 0.8833, 0.2492, 0.9147], ["O", 0.2329, 0.359, 0.8411], ["Al", 0.2162, 0.2264, 0.9416], ["O", 0.1583, 0.0285, 0.5994], ["O", 0.384, 0.4528, 0.6867], ["O", 0.0938, 0.935, 0.3734], ["Al", 0.9859, 0.1434, 0.828], ["Al", 0.3323, 0.8912, 0.1292], ["O", 0.7273, 0.9448, 0.031], ["Al", 0.7011, 0.2243, 0.5959], ["O", 0.7935, 0.4868, 0.793], ["N", 0.9938, 0.3885, 0.2142], ["Al", 0.9698, 0.3549, 0.6327], ["O", 0.9548, 0.9906, 0.757], ["O", 0.5637, 0.1478, 0.0839], ["Zr", 0.8797, 0.8694, 0.9321], ["O", 0.9182, 0.8418, 0.1139], ["Al", 0.3918, 0.8003, 0.6238], ["O", 0.5017, 0.8854, 0.0957], ["O", 0.9181, 0.7176, 0.8244], ["O", 0.5506, 0.8395, 0.6402], ["Al", 0.3835, 0.5365, 0.4647], ["O", 0.4331, 0.2358, 0.2696], ["O", 0.6046, 0.314, 0.6952], ["Al", 0.819, 0.3799, 0.1733], ["Al", 0.1478, 0.3433, 0.1513], ["O", 0.9702, 0.0395, 0.9728], ["O", 0.9776, 0.0802, 0.2007], ["O", 0.1695, 0.6224, 0.8458], ["Al", 0.9389, 0.3321, 0.3628], ["O", 0.0687, 0.4571, 0.7144], ["O", 0.1541, 0.9118, 0.132], ["O", 0.3064, 0.7264, 0.0647], ["O", 0.4588, 0.3889, 0.1167], ["Al", 0.0267, 0.536, 0.1145]]}, "structure_after_r2scan": {"lattice_angstrom": [[10.992, -0.003, 0.123], [-0.003, 11.163, 0.006], [0.123, 0.006, 11.084]], "sites_fractional": [["O", 0.5525, 0.618, 0.0793], ["O", 0.6504, 0.5669, 0.2809], ["O", 0.1593, 0.1896, 0.3612], ["O", 0.027, 0.375, 0.4823], ["Al", 0.4814, 0.2296, 0.4197], ["O", 0.3691, 0.112, 0.454], ["Al", 0.8415, 0.4071, 0.9238], ["O", 0.9263, 0.7834, 0.3445], ["Al", 0.585, 0.7627, 0.0229], ["O", 0.3617, 0.6856, 0.7323], ["O", 0.52, 0.8978, 0.3856], ["O", 0.2338, 0.5003, 0.5133], ["Al", 0.2206, 0.4273, 0.662], ["N", 0.1683, 0.0912, 0.8571], ["Al", 0.9565, 0.6341, 0.3046], ["O", 0.2402, 0.3822, 0.2864], ["Al", 0.7231, 0.6085, 0.1243], ["Al", 0.1239, 0.4736, 0.8926], ["Al", 0.8373, 0.7452, 0.4844], ["Al", 0.3683, 0.9314, 0.3703], ["Al", 0.3605, 0.0432, 0.8407], ["Zr", 0.5333, 0.7148, 0.3083], ["Al", 0.1322, 0.9573, 0.7477], ["Al", 0.2928, 0.1602, 0.2746], ["O", 0.7341, 0.7065, 0.9544], ["Al", 0.1827, 0.3596, 0.4376], ["Al", 0.9419, 0.1735, 0.0602], ["O", 0.6784, 0.7625, 0.1774], ["Al", 0.8281, 0.1229, 0.2678], ["O", 0.3799, 0.1469, 0.7065], ["O", 0.7815, 0.6912, 0.6338], ["Al", 0.5614, 0.4706, 0.0273], ["O", 0.9745, 0.4895, 0.9623], ["O", 0.0814, 0.2517, 0.0324], ["Zr", 0.6712, 0.9682, 0.4593], ["O", 0.4629, 0.6683, 0.5156], ["Al", 0.8264, 0.964, 0.6766], ["Al", 0.6961, 0.4509, 0.6688], ["O", 0.3468, 0.8, 0.2707], ["O", 0.5067, 0.7742, 0.8837], ["O", 0.3348, 0.0157, 0.2408], ["O", 0.8718, 0.5856, 0.4316], ["Al", 0.0427, 0.8346, 0.2246], ["Al", 0.581, 0.8826, 0.7891], ["N", 0.11, 0.8477, 0.8799], ["O", 0.608, 0.5987, 0.7302], ["O", 0.232, 0.2881, 0.5765], ["O", 0.835, 0.899, 0.5345], ["O", 0.385, 0.2035, 0.9306], ["O", 0.31, 0.9531, 0.9757], ["O", 0.8076, 0.3456, 0.5974], ["Al", 0.0685, 0.7224, 0.7782], ["Al", 0.4583, 0.5686, 0.7728], ["O", 0.5259, 0.0123, 0.8629], ["O", 0.9107, 0.176, 0.3952], ["N", 0.7438, 0.9914, 0.2978], ["O", 0.3201, 0.9091, 0.7448], ["O", 0.6492, 0.5171, 0.5313], ["N", 0.3893, 0.577, 0.2987], ["Zr", 0.2946, 0.7703, 0.8919], ["O", 0.6203, 0.1764, 0.4654], ["Al", 0.7333, 0.51, 0.399], ["Al", 0.4025, 0.4139, 0.2668], ["Al", 0.7729, 0.8888, 0.1746], ["O", 0.7426, 0.8873, 0.7925], ["Al", 0.0422, 0.0862, 0.3458], ["O", 0.3018, 0.8606, 0.5014], ["N", 0.1004, 0.6625, 0.2205], ["Al", 0.271, 0.6635, 0.2138], ["O", 0.7814, 0.3747, 0.3347], ["O", 0.0955, 0.8061, 0.6414], ["O", 0.8115, 0.2235, 0.1489], ["O", 0.1739, 0.4713, 0.0564], ["N", 0.7281, 0.4466, 0.0499], ["O", 0.7273, 0.0752, 0.6319], ["O", 0.9906, 0.2134, 0.6923], ["Zr", 0.4341, 0.3065, 0.7816], ["O", 0.6782, 0.7527, 0.4402], ["Al", 0.2749, 0.1377, 0.5863], ["Al", 0.6216, 0.6796, 0.5809], ["Al", 0.4383, 0.2325, 0.0935], ["Al", 0.5785, 0.0114, 0.019], ["O", 0.4462, 0.3863, 0.4303], ["O", 0.4911, 0.4586, 0.8857], ["O", 0.2715, 0.2201, 0.121], ["Al", 0.1451, 0.8937, 0.5179], ["Al", 0.1345, 0.9736, 0.9864], ["O", 0.8761, 0.5889, 0.1733], ["Al", 0.7727, 0.6511, 0.7953], ["O", 0.8856, 0.2495, 0.9153], ["O", 0.2341, 0.3559, 0.8408], ["Al", 0.2162, 0.2244, 0.9437], ["O", 0.1597, 0.0291, 0.6013], ["O", 0.3825, 0.4552, 0.6856], ["O", 0.093, 0.9387, 0.3757], ["Al", 0.9886, 0.1407, 0.8274], ["Al", 0.3314, 0.892, 0.1289], ["O", 0.7266, 0.9455, 0.0279], ["Al", 0.7009, 0.2229, 0.5958], ["O", 0.7926, 0.4856, 0.7931], ["N", 0.9922, 0.3906, 0.2165], ["Al", 0.9695, 0.351, 0.6344], ["O", 0.9566, 0.9882, 0.759], ["O", 0.5648, 0.1484, 0.0785], ["Zr", 0.8819, 0.8672, 0.9289], ["O", 0.9173, 0.8426, 0.1133], ["Al", 0.3911, 0.8009, 0.6221], ["O", 0.5012, 0.888, 0.0935], ["O", 0.9187, 0.7144, 0.8229], ["O", 0.5508, 0.8401, 0.6388], ["Al", 0.3839, 0.5365, 0.4649], ["O", 0.4359, 0.2372, 0.2689], ["O", 0.6023, 0.3141, 0.6946], ["Al", 0.8177, 0.3811, 0.1743], ["Al", 0.1478, 0.3422, 0.1539], ["O", 0.9696, 0.0399, 0.9736], ["O", 0.9765, 0.0818, 0.2022], ["O", 0.1712, 0.6202, 0.8457], ["Al", 0.9349, 0.3336, 0.3656], ["O", 0.0676, 0.4518, 0.7171], ["O", 0.1542, 0.9112, 0.1335], ["O", 0.3086, 0.7267, 0.0644], ["O", 0.4584, 0.3895, 0.1152], ["Al", 0.0281, 0.5343, 0.1141]]}, "run_times": ["r²SCAN and HSE06 on the channel's crystal in our DFT code (8 atoms): 40 s on 16 vCPUs (AMD EPYC).", "melt and quench of the insulator on the channel with PET-MAD, 10 runs (247 atoms): 675 to 2,429 s each on 16 vCPUs (AMD EPYC, Intel Xeon).", "r²SCAN relaxation of the stack in our DFT code, 10 runs (247 atoms): 156 to 357 s each on 16 vCPUs (AMD EPYC, Intel Xeon).", "melt, quench and vibrations of the glass with PET-MAD, on its energy's gradient, 6 runs (124 atoms): 4,601 to 4,819 s each on 4 vCPUs (AMD EPYC).", "r²SCAN relaxation of the glass in our DFT code, 6 runs (124 atoms): 85 to 219 s each on 16 vCPUs (AMD EPYC, Intel Xeon).", "levels of the glass in our DFT code, once with HSE06 and twice with dielectric-dependent PBE0, 6 runs (124 atoms): 155 to 206 s each on 16 vCPUs (AMD EPYC)."]}